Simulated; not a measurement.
{"formula": "Fe8N", "space_group": "I4/mmm", "property": "relaxed structure and formation energy", "method": {"name": "r²SCAN", "program": "dft", "known_error": "On magnetic metals in our tests, it missed measured formation enthalpies by 0.08 eV per atom and volumes by 2% on average."}, "notes": ["A learned potential took the relaxation's first steps, and DFT finished it. No distortion of lower symmetry was looked for, except any that an order of spins or orbitals brings, so the crystal may be unstable against one.", "The hull is built from a list of measured and predicted phases of these elements, in the same method. Most of those were relaxed by a learned potential and then loosely by DFT, which in a few left the potential's cell as it was.", "In our tests the cohesive energies of 22 transition metals missed by 0.4 eV per atom on average, and a compound carries its elements' errors in proportion.", "The states at the Fermi level are averaged over about 0.1 eV.", "A label such as Fe1 counts that element's sites, in the structure's order.", "Our list of phases has no other structure of this formula, so none was compared.", "r²SCAN can give a metal moments that are too large, or that the real one lacks, and can choose the wrong order."], "values": {"formation_energy_eV_per_atom": -0.06, "energy_above_hull_meV_per_atom": 0, "cohesive_energy_eV_per_atom": 4.74, "band_gap_eV": 0.0, "states_at_fermi_level_per_eV_per_atom": 0.36, "unenhanced_sommerfeld_coefficient_mJ_per_K2_per_mol_of_atoms": 0.85, "density_g_per_cm3": 7.58, "volume_Å3_per_atom": 11.22, "magnetic_order": "ferromagnetic", "kind_of_order_is_decided_in_this_method": true, "net_moment_μB_per_formula_unit": 21.09, "dimensions_of_bonding": 3, "is_polar": false, "nearest_neighbours_Å": {"Fe–N": 1.84, "Fe–Fe": 2.44}, "neighbours": {"Fe1": "12 Fe (8 at 2.54 and 4 at 2.88 Å)", "Fe2": "1 N at 1.84 Å and 13 Fe at 2.44 to 2.88 Å", "Fe3": "1 N at 1.95 Å and 10 Fe at 2.44 to 2.76 Å", "N": "6 Fe (2 at 1.84 and 4 at 1.95 Å) [NFe₆ octahedron]"}, "lowest_mixture_of_other_formulas": [{"formula": "Fe4N", "space_group": "Pm-3m", "share_of_atoms": 0.556, "formation_energy_eV_per_atom": -0.06, "structure_is_from": "the Materials Project"}, {"formula": "Fe", "share_of_atoms": 0.444}], "energy_above_that_mixture_meV_per_atom": -27}, "measured": ["The measured magnetic order is ferromagnetic (quoted by Zieschang et al., Chemistry of Materials, 2017).", "A real order can be non-collinear, or repeat over a longer distance than any of the few arrangements that are calculated.", "Measured: density 7.41 g/cm³ (α'').", "Measured on Fe8N (phase not stated): formation enthalpy -11.286 kJ/mol (298 K).", "Measured on Fe8N (phase not stated): formation enthalpy -11.286 kJ/mol, or -0.012997 eV/atom (298 K).", "Measured: saturation moment per atom 2.49 μB (α″, at unit-cell volume 205.8 A3).", "Measured: saturation moment per atom 2.09 μB (α'')."], "structure": {"cell": {"a": 5.72, "c": 6.172}, "sites": [["Fe", "4d", 0, 0.5, 0.25], ["Fe", "4e", 0, 0, 0.2986], ["Fe", "8h", 0.2409, 0.2409, 0], ["N", "2a", 0, 0, 0]], "relaxed_in": "r²SCAN", "before_relaxation": {"source": "a calculated one from the Materials Project", "space_group": "I4/mmm", "cell": {"a": 5.708, "c": 6.186}, "sites": [["Fe", "4d", 0, 0.5, 0.25], ["Fe", "4e", 0, 0, 0.2986], ["Fe", "8h", 0.2411, 0.2411, 0], ["N", "2a", 0, 0, 0]]}}, "notes_on_the_results": {"notes": ["The formation energy is relative to ferromagnetic bcc Fe and N₂ molecules.", "The relaxed crystal is itself among the listed phases, one from the Materials Project, and the Materials Project or the COD lists a sample in its space group."]}, "run_times": {"relaxation_and_ground_state": ["r²SCAN single point, 8 runs (9 atoms): from 7 s (8×8×8 k-mesh, light settings) to 66 s (864 k-points, spin-polarised) on 4 vCPUs (AMD EPYC), summing to 4.0 min.", "r²SCAN single point, 20 runs (spin-polarised): from 19 s (18 atoms, 256 k-points, light settings) to 2.2 min (18 atoms, 432 k-points) on 16 vCPUs, summing to 18 min.", "r²SCAN relaxation, 6 runs (spin-polarised): from 82 s (9 atoms, 384 k-points, 9 steps) to 17 min (18 atoms, 243 k-points, 23 steps) on 16 vCPUs (AMD EPYC), summing to 29 min.", "r²SCAN single point with band energies (9 atoms, 864 k-points, bands at 215 k-points, spin-polarised): 39 s on 16 vCPUs (AMD EPYC).", "Together these used 13 vCPU-hours."]}}